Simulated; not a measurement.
{"formula": "Ru5Ir7", "space_group": "Cm", "property": "electric field gradients and quadrupole couplings", "method": {"name": "r²SCAN", "program": "dft", "known_error": "In our tests on 74 crystals, 83 quadrupole couplings of various elements lay typically 10% from the measured ones, and within 25% four times in five, though small ones can be far off."}, "notes": ["Spin–orbit coupling is left out, which can move the gradients at and beside Ir. In our tests it moved some heavy elements' by next to nothing, and Bi's in Bi₂Se₃ by over half."], "caution": "Some of these results are doubtful; see the notes after them.", "values": {"sites": null}, "structure": {"cell": {"a": 11.45, "b": 3.815, "c": 8.541, "beta": 116.53}, "sites": [["Ru", "2a", 0, 0, 0], ["Ru", "2a", 0.0819, 0, 0.7535], ["Ru", "2a", 0.169, 0, 0.5045], ["Ru", "2a", 0.4182, 0, 0.7535], ["Ru", "2a", 0.8333, 0, 0.5049], ["Ir", "2a", 0.2506, 0, 0.2564], ["Ir", "2a", 0.3352, 0, 0.0024], ["Ir", "2a", 0.5008, 0, 0.5057], ["Ir", "2a", 0.5847, 0, 0.254], ["Ir", "2a", 0.6641, 0, 0.0009], ["Ir", "2a", 0.7507, 0, 0.7516], ["Ir", "2a", 0.9176, 0, 0.2534]], "relaxed_in": "r²SCAN", "starting_structure": "a calculated one from the Alexandria database"}, "ground_state": {"method": "r²SCAN", "program": "dft", "energy_above_hull_meV_per_atom": 22, "magnetic_order": "none"}, "notes_on_the_results": {"notes": ["The gradients are for atoms at rest. Vzz is the tensor's principal value of largest size, in 10²¹ V/m², and η its asymmetry. C_Q is the size of eQVzz/h, for ¹⁹¹Ir, which has spin 3/2 and Q = +816 mb (Stone, IAEA, INDC(NDS)-0833, 2021). A site's number counts its element's sites in the structure's order. None is given as a value, since a gradient at Ir didn't settle.", "At Ir1, Vzz = +2.11 at 31° to its shortest bond (to Ru) and η = 0.43, so ¹⁹¹Ir has C_Q = 41.6 MHz and its NQR line at 21.4 MHz. A coarser mesh of k-points changes it by 11%.", "The gradient at Ir2 didn't settle, since its Vzz of about +1.28 changes by 0.39 on a coarser mesh of k-points.", "At Ir3, Vzz = −2.07 at 43° to its shortest bond (to Ru) and η = 0.02, so ¹⁹¹Ir has C_Q = 40.8 MHz and its NQR line at 20.4 MHz. A coarser mesh of k-points changes it by 13%.", "At Ir4, Vzz = +2.28 at 89° to its shortest bond (to Ir) and η = 0.71, so ¹⁹¹Ir has C_Q = 45.0 MHz and its NQR line at 24.3 MHz. A coarser mesh of k-points changes it by 13%.", "The gradient at Ir5 didn't settle, since its Vzz of about −0.68 changes by 0.32 on a coarser mesh of k-points.", "At Ir6, Vzz = −2.75 at 50° to its shortest bond (to Ru) and η = 0.01, so ¹⁹¹Ir has C_Q = 54.2 MHz and its NQR line at 27.1 MHz. A coarser mesh of k-points changes it by 6%.", "At Ir7, Vzz = −1.81 along b and η = 0.66, so ¹⁹¹Ir has C_Q = 35.8 MHz and its NQR line at 19.2 MHz. A coarser mesh of k-points changes it by 20%.", "By Löwdin's projections, Ir1's d orbitals hold 7.84 electrons, and dxy + dx²−y² − (dxz + dyz)/2 − dz² is 0.00, with z along the axis of Vzz; Ir4's d orbitals hold 7.83 electrons, and dxy + dx²−y² − (dxz + dyz)/2 − dz² is 0.00, with z along the axis of Vzz; Ir6's d orbitals hold 7.81 electrons, and dxy + dx²−y² − (dxz + dyz)/2 − dz² is 0.00, with z along the axis of Vzz. These counts move charge from anions to cations, so they compare only between sites with like neighbours, and to about 0.03 electron. A positive imbalance makes Vzz more positive, but uneven p orbitals, which aren't counted, often outweigh it.", "Vzz at other sites: Ru1 +0.99 (with η = 0.85, so of unsure sign), Ru2 +0.92, Ru3 +0.49, Ru4 +0.67, Ru5 +0.27 (with η = 0.89, so of unsure sign). Vzz at Ru3, Ru4 and Ru5 is unsure, since it changes much with the k-points.", "At another element's site that isn't called unsure, a coarser mesh of k-points may change the gradient by up to a quarter, or by 0.04 × 10²¹ V/m² where it is small."]}, "run_times": {"this_property": ["r²SCAN single point with electric field gradients, 2 runs (12 atoms, 800 eV cutoff): 2.4 min (525 k-points) and 3.4 min (1,152 k-points) on 16 vCPUs.", "r²SCAN single point (12 atoms, 525 k-points): 34 s on 16 vCPUs (AMD EPYC).", "Together these used 1.7 vCPU-hours."]}}